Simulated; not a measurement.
{"formula": "Au6ZnSn2", "space_group": "Cmmm", "property": "band gap", "method": {"name": "HSE06, without phonons or spin–orbit coupling", "program": "dft", "known_error": "In our tests HSE06 closed several narrow gaps, of up to 0.3 eV, and an optical one of 0.75 eV. A zero can also be false where the real crystal has a lower symmetry."}, "values": {"band_gap_eV": 0.0, "band_gap_with_spin_orbit_eV": null}, "structure": {"cell": {"a": 7.313, "b": 13.827, "c": 3.564}, "sites": [["Au", "4g", 0.2079, 0, 0], ["Au", "8q", 0.1953, 0.3463, 0.5], ["Zn", "2c", 0.5, 0, 0.5], ["Sn", "4i", 0, 0.1928, 0]], "relaxed_in": "r²SCAN", "starting_structure": "a calculated one from the Alexandria database"}, "ground_state": {"method": "r²SCAN", "program": "dft", "energy_above_hull_meV_per_atom": 97, "band_gap_eV": 0.0, "band_gap_with_spin_orbit_eV": 0.0, "magnetic_order": "none"}, "notes_on_the_results": {"notes": ["HSE06 with spin–orbit coupling wasn't run, since so plain a metal would have no gap with it either."]}, "run_times": {"this_property": ["HSE06 single point with band energies (9 atoms, 80 k-points, bands at 7 k-points): 22 s on 16 vCPUs (AMD EPYC)."]}}